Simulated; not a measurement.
{"formula": "TlPaCl5", "space_group": "C2/c", "property": "relaxed structure and formation energy", "method": {"name": "r²SCAN+rVV10", "program": "dft", "known_error": "On compounds of Pa to Cm in our tests, with or without rVV10, it missed over 50 measured formation enthalpies by 0.07 to 0.08 eV per atom and 147 volumes by 2.2% on average. Its competing phases and elements may have used any of our builds. Put on one zero, their energies agreed within 0.13 meV per atom in nine of ten, but about one magnetic run in fifty ended in another state."}, "notes": ["The values with spin–orbit coupling rest on a further run, with no atom moved and the spins started along c. All the others leave it out. With Pa to Cm we haven't tested the coupling's effect on the formation energy against measurement, and it can differ much between functionals and between programs.", "The hull is built from a list of measured and predicted phases of these elements, in the same method. Most of those were relaxed by a learned potential and then loosely by DFT, which in a few left the potential's cell as it was.", "In our tests the cohesive energies of Th to Cm missed by up to 1 eV per atom.", "Without spin–orbit coupling, which lowers free atoms of Tl, Pb, Bi and Po, the cohesive energy is too high.", "A label such as Cl1 counts that element's sites, in the structure's order.", "The formation energy is relative to hcp Tl, tetragonal Pa and Cl₂ molecules.", "Our list of phases has no other structure of this formula, so none was compared.", "Few compounds of Pa have been made, so a missing competing phase is likelier than usual.", "A partly filled 5f shell has several states in r²SCAN, and a calculation can end in one that is up to 0.1 eV per atom above the lowest, with another gap and another ranking of the magnetic orders.", "The moments on protactinium are the spins alone, without the orbital moment, which opposes the spin and is usually as large or larger. The real moments on protactinium, and their order, may be quite different, or they may vanish.", "Protactinium has no stable isotope, so this crystal is radioactive.", "With spin–orbit coupling a gap in r²SCAN+rVV10 is usually too narrow, so it needn't be nearer the real one than the gap without.", "r²SCAN+rVV10 can choose the wrong magnetic order, or give one to a crystal that really has none."], "caution": "Some of these results are doubtful; see the notes after them.", "values": {"formation_energy_eV_per_atom": -1.947, "energy_above_hull_meV_per_atom": 59, "cohesive_energy_eV_per_atom": 4.2, "band_gap_eV": 1.13, "gap_is_direct": true, "least_direct_gap_eV": 1.13, "density_g_per_cm3": 4.79, "volume_Å3_per_atom": 30.37, "magnetic_order": "antiferromagnetic", "kind_of_order_is_decided_in_this_method": false, "net_moment_μB_per_formula_unit": 0.0, "formation_energy_with_spin_orbit_eV_per_atom": -1.916, "band_gap_with_spin_orbit_eV": 0.89, "dimensions_of_bonding": 3, "is_polar": false, "nearest_neighbours_Å": {"Pa–Cl": 2.58, "Tl–Cl": 3.19}, "neighbours": {"Tl": "7 Cl at 3.19 to 3.44 Å [3 more Cl at 3.94 to 4.04 Å]", "Pa": "6 Cl (2 at 2.58, 2 at 2.61 and 2 at 2.78 Å) [PaCl₆ octahedron, angles 85 to 95°]", "Cl1": "2 Pa at 2.78 Å (168° apart) and 1 Tl at 3.40 Å", "Cl2": "1 Pa at 2.61 Å and 2 Tl at 3.19 and 3.44 Å", "Cl3": "1 Pa at 2.58 Å and 1 Tl at 3.28 Å"}, "lowest_mixture_of_other_formulas": [{"formula": "Tl2PaCl6", "space_group": "P2_1/c", "share_of_atoms": 0.643, "formation_energy_eV_per_atom": -1.845, "structure_is_from": "Alexandria"}, {"formula": "PaCl4", "space_group": "I4_1/amd", "share_of_atoms": 0.357, "formation_energy_eV_per_atom": -2.295, "structure_is_from": "the Materials Project"}], "energy_above_that_mixture_meV_per_atom": 59}, "structure": {"cell": {"a": 11.471, "b": 7.34, "c": 11.065, "beta": 114.12}, "sites": [["Tl", "4e", 0, 0.5026, 0.25], ["Pa", "4a", 0, 0, 0], ["Cl", "4e", 0, 0.0391, 0.25], ["Cl", "8f", 0.1167, 0.3141, 1.0368], ["Cl", "8f", 0.2118, 0.1728, 0.6241]], "relaxed_in": "r²SCAN+rVV10", "before_relaxation": {"source": "a calculated one from the Alexandria database", "space_group": "C2/c", "cell": {"a": 12.476, "b": 8.805, "c": 10.797, "beta": 114.17}, "sites": [["Tl", "4e", 0, 0.4699, 0.25], ["Pa", "4a", 0, 0, 0], ["Cl", "4e", 0, 0.0704, 0.25], ["Cl", "8f", 0.06, 0.2851, 0.9917], ["Cl", "8f", 0.2189, 0.0796, 0.6185]]}}, "notes_on_the_results": {"notes": ["DFT reaches this structure both by itself and after a learned potential has taken the relaxation's first steps. No distortion of lower symmetry was looked for, except any that an order of spins or orbitals brings, so the crystal may be unstable against one.", "The lowest orders that were compared lie within 1 meV per magnetic atom of each other, so in this method the crystal would order only below about 10 K, if at all, unless other pairs of spins couple more strongly.", "The crystal's relaxation moved far from the starting structure.", "Through its 7 Cl, Tl shares edges with 2 Tl and 2 Pa, and corners with 4 Pa. Through its 6 Cl, Pa shares edges with 2 Tl, and corners with 4 Tl and 2 Pa (Pa–Cl–Pa 168°).", "The magnetic order is undecided, since the lowest states are too close to rank with confidence.", "The gap depends on the order: in r²SCAN+rVV10 and on the same k-points, another state, with a net moment of 1.0 μB per formula unit, has a gap that is 0.13 eV narrower.", "The band gap is direct, at the zone-boundary point k = (1, 0, −0.5). The valence bands are as high at the zone-boundary point k = (1, 0, 0), to within 0.01 eV. r²SCAN puts the filled 5f levels of protactinium too high and the empty ones too low, so the real gap may be much wider than r²SCAN's, as it was by 1.5 to 2 eV in our tests of three dioxides. Here k is in the reciprocal axes of the conventional cell."]}, "run_times": {"relaxation_and_ground_state": ["The learned potential PET-MAD, first guess at the structure, which DFT may not use (14 atoms): 14 s on 4 vCPUs (AMD EPYC).", "r²SCAN+rVV10 single point, 13 runs (spin-polarised): from 8 s (14 atoms, 24 k-points, light settings) to 26 s (28 atoms, 12 k-points, light settings) on 16 vCPUs, summing to 3.6 min.", "r²SCAN+rVV10 single point, 5 runs (14 atoms): from 20 s (24 k-points, light settings) to 39 s (24 k-points, spin-polarised, light settings) on 4 vCPUs (Intel Xeon), summing to 2.7 min.", "r²SCAN+rVV10 relaxation, 5 runs (14 atoms, spin-polarised): from 13 s (18 k-points, 2 steps) to 39 s (30 k-points, 8 steps) on 16 vCPUs (Intel Xeon), summing to 2.4 min.", "r²SCAN+rVV10 single point with band energies, 3 runs (14 atoms, spin-polarised): from 12 s (18 k-points, bands at 17 k-points) to 49 s (96 k-points, bands at 92 k-points) on 16 vCPUs (Intel Xeon), summing to 1.8 min.", "r²SCAN+rVV10+SOC single point with band energies, 2 runs (14 atoms, 18 k-points): 26 s (with a search for the band edges over many further k-points) and 56 s (bands at 17 k-points) on 16 vCPUs (Intel Xeon).", "Together these used 2.6 vCPU-hours."]}}